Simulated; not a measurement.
{"subject": "Diffusion of N along the Σ5 (310)[001] symmetric tilt boundary of Al (fcc)", "series": ["Solutes and the host's own atoms diffusing along the Σ5 (310)[001] symmetric tilt boundary of Al (fcc), in which the moving element changes", "Diffusion of N along grain boundaries of Al (fcc), in which the boundary changes", "Diffusion of N along the Σ5 (310)[001] symmetric tilt boundary of metals, in which the host changes"], "method": "Plane-wave PAW r²SCAN, at a cutoff of 510 eV, with no spin–orbit coupling, zero-point energy, tunnelling or entropy. The periodic cell has 176 sites and one defect, 10.2 Å from its images. Its size is fixed, as are the atoms at its second boundary, 14.3 Å away. The perfect crystal's cell has 108 sites, and meshes that are about as dense. A learned potential proposed the defect's forms and the hops between them, some of several atoms at once, within about 4.5 Å of the boundary. An optimiser of ours then relaxed on r²SCAN's forces the forms that might be lowest, and the forms and saddles of the lowest routes, aiming at 0.03 eV/Å, on 4 k-points and with a Gaussian smearing of 0.25 eV. Those runs had no spin. Hops in which atoms pass from site to site in a ring round the cell were left out. Each relaxed hop was traced from end to end, in steps that move no atom by more than about 1 Å, so a short one may have no points but its ends and its top. No frequencies were calculated. Each energy is a single point on 19 k-points, with a search for lower electronic states, extrapolated from a smearing of 0.15 eV. There the program solves a few k-points and interpolates to the rest, and the search's trials take a coarser mesh. The other methods are such single points on r²SCAN's deciding structures, on 19 k-points, scaled to their own volume of Al: PBEsol (480 eV, lengths × 1.0048) and RPBE (480 eV, lengths × 1.0177). Lengths, charges and moments are r²SCAN's. A route is a chain of hops that carries N on without end, at least partly along the named direction, and its migration barrier is its highest point over that defect's lowest form. Each activation energy counts from the lowest state in its own cell, so where the boundary binds the mover it can have a higher one than the crystal and still carry more. An activation energy adds the cost of forming that defect from the lowest state of N in the same cell, with the host's atoms taken from or given to the perfect crystal. N was made to travel only as an interstitial.", "known_errors": "In random cases without a gap, a second search, twice as hard and on another potential, changed the easiest direction's value by 0.03 eV on average (2% of the mean value), and by over 0.1 eV in 4 of 32, and the other direction's by 0.02 eV on average (1% of the mean value), and by over 0.1 eV in 3 of 32. In tests, mostly of metals' grain boundaries, a new search in a cell of about twice the area changed the easiest direction's value by 0.15 eV on average (8% of the mean value), and by over 0.1 eV in 7 of 12, and the other direction's by 0.13 eV on average (6% of the mean value), and by over 0.1 eV in 3 of 11. One ordered boundary or interface at 0 K isn't a real one, which is more disordered and has many routes.", "lab_check": "This sort missed its lab check, of activation energies in metals. Differences between guests in one metal were off by 0.41 eV, or 148% of their measured size. Differences between metals' self-diffusion were off by 0.50 eV, or 54% of their measured size. Most guests' measurements are of the triple product, which includes segregation, and were compared with the route's top over the guest in the perfect crystal. The median of three of our higher-energy boundaries stood for a polycrystal. Each was taken in its easiest direction, though a real polycrystal needs the harder ones too.", "clean_boundary": {"method": "r²SCAN", "crystal": "fcc", "sigma": 5, "disorientation_deg": 36.87, "energy_J_m2": 0.631, "excess_volume_A": 0.43, "work_of_separation_J_m2": 1.7, "roomiest_hole_radius_A": 2.3, "roomiest_hole_radius_in_the_bulk_A": 2.0, "repeat_in_coincidence_cells": 1, "found_by": "A search of 11,416 trials on interatomic potentials, ranked by the learned PET-MAD, varied the grains' slide, the boundary's number of atoms and its repeat, at the crystal's composition. r²SCAN relaxed the lowest candidates, and this is the lowest of those that ended soundly, or the simplest that ties with it."}, "in_the_perfect_crystal": [{"defect": "N on a site", "searched": {"PET-MAD": {"starts": 5, "forms": 2}, "r²SCAN": {"forms": 2}}, "forms": [{"form": "A", "N": {"neighbours_A": {"Al": [1.84, 1.84, 1.93, 2.05]}, "next_atom_beyond_those_A": 2.72, "Voronoi_volume_A3": 10.4, "from_the_nearest_Al_site_A": 1.56}, "over_the_lowest_form_eV": {"r²SCAN": 0.0}}, {"form": "B", "N": {"neighbours_A": {"Al": [1.81, 1.81, 1.81]}, "next_atom_beyond_those_A": 3.3, "Voronoi_volume_A3": 14.0, "from_the_nearest_Al_site_A": 1.68}, "over_the_lowest_form_eV": {"r²SCAN": 0.06}}]}, {"defect": "N as an interstitial", "searched": {"PET-MAD": {"starts": 27, "forms": 3, "paths": 33}, "r²SCAN": {"forms": 2, "paths": 7, "further_tops_looked_at": 5}}, "forms": [{"form": "A", "N": {"neighbours_A": {"Al": [1.85, 1.85, 1.85, 1.85]}, "next_atom_beyond_those_A": 3.35, "Voronoi_volume_A3": 10.0}, "over_the_lowest_form_eV": {"r²SCAN": 0.0}}], "lowest_form_over_the_lowest_state_of_N_here_eV": {"r²SCAN": 0.0, "PBEsol": 0.0, "RPBE": 0.0}, "main_hops": [{"hop": 1, "between_forms": ["A", "A"], "atoms_that_move_A": [["N", 2.82]], "N_at_the_top": {"neighbours_A": {"Al": [1.83, 1.83, 1.91, 2.2]}, "next_atom_beyond_those_A": 2.67, "Voronoi_volume_A3": 9.7}, "top_over_its_two_ends_eV": {"r²SCAN": [1.06, 1.06]}, "top_over_the_lowest_form_eV": {"r²SCAN": 1.06}}], "lowest_route_in_any_direction": {"hops_in_a_repeat": 1, "repeat_A": 2.83, "highest_hop": 1, "migration_barrier_eV": {"r²SCAN": 1.06, "PBEsol": 0.9, "RPBE": 0.91}}}], "at_the_boundary": [{"defect": "N on a site", "searched": {"PET-MAD": {"starts": 24, "forms": 10}, "r²SCAN": {"forms": 3}}, "forms": [{"form": "A", "N": {"height_A": 2.19, "neighbours_A": {"Al": [1.86, 1.86, 1.88, 1.89]}, "next_atom_beyond_those_A": 3.21, "Voronoi_volume_A3": 10.4, "from_the_nearest_Al_site_A": 1.51}, "over_the_lowest_form_eV": {"r²SCAN": 0.0}}], "lowest_form_over_the_lowest_state_of_N_here_eV": {"r²SCAN": 0.73, "PBEsol": 0.68, "RPBE": 0.61}}, {"defect": "N as an interstitial", "searched": {"PET-MAD": {"starts": 69, "forms": 38, "paths": 556}, "r²SCAN": {"forms": 15, "paths": 19, "further_tops_looked_at": 64}}, "forms": [{"form": "A", "N": {"height_A": 0.98, "neighbours_A": {"Al": [1.85, 1.88, 1.88, 1.89]}, "next_atom_beyond_those_A": 3.28, "Voronoi_volume_A3": 10.5}, "over_the_lowest_form_eV": {"r²SCAN": 0.0}}, {"form": "B", "N": {"height_A": 1.47, "neighbours_A": {"Al": [1.87, 1.89, 1.9, 1.9]}, "next_atom_beyond_those_A": 3.28, "Voronoi_volume_A3": 10.8}, "over_the_lowest_form_eV": {"r²SCAN": 0.02}}, {"form": "C", "N": {"height_A": 0.0, "neighbours_A": {"Al": [1.91, 1.97, 1.98, 2.02, 2.03]}, "next_atom_beyond_those_A": 3.38, "Voronoi_volume_A3": 10.1}, "over_the_lowest_form_eV": {"r²SCAN": 0.17}}, {"form": "D", "N": {"height_A": 0.0, "neighbours_A": {"Al": [1.96, 2.0, 2.01, 2.01, 2.02]}, "next_atom_beyond_those_A": 3.37, "Voronoi_volume_A3": 10.2}, "over_the_lowest_form_eV": {"r²SCAN": 0.19}}, {"form": "E", "N": {"height_A": 1.31, "neighbours_A": {"Al": [1.92, 1.99, 1.99, 2.02, 2.07]}, "next_atom_beyond_those_A": 3.33, "Voronoi_volume_A3": 10.3}, "over_the_lowest_form_eV": {"r²SCAN": 0.5}}, {"form": "F", "N": {"height_A": 0.93, "neighbours_A": {"Al": [1.88, 1.89, 1.94, 1.96]}, "next_atom_beyond_those_A": 2.97, "Voronoi_volume_A3": 10.7}, "over_the_lowest_form_eV": {"r²SCAN": 0.56}}, {"form": "G", "N": {"height_A": 0.23, "neighbours_A": {"Al": [1.85, 1.88, 1.89, 1.93]}, "next_atom_beyond_those_A": 3.14, "Voronoi_volume_A3": 10.5}, "host_atoms_well_off_their_sites": 1, "over_the_lowest_form_eV": {"r²SCAN": 0.69}}], "lowest_form_over_the_lowest_state_of_N_here_eV": {"r²SCAN": 0.0, "PBEsol": 0.0, "RPBE": 0.0}, "main_hops": [{"hop": 1, "between_forms": ["B", "E"], "atoms_that_move_A": [["N", 1.37]], "N_at_the_top": {"height_A": 1.36, "neighbours_A": {"Al": [1.9, 1.91, 1.91, 2.19, 2.37]}, "next_atom_beyond_those_A": 3.09, "Voronoi_volume_A3": 10.8}, "top_over_its_two_ends_eV": {"r²SCAN": [0.52, 0.04]}, "top_over_the_lowest_form_eV": {"r²SCAN": 0.54}}, {"hop": 2, "between_forms": ["B", "F"], "atoms_that_move_A": [["N", 0.98]], "N_at_the_top": {"height_A": 1.11, "neighbours_A": {"Al": [1.89, 1.89, 1.92, 2.11]}, "next_atom_beyond_those_A": 2.49, "Voronoi_volume_A3": 10.6}, "top_over_its_two_ends_eV": {"r²SCAN": [0.58, 0.04]}, "top_over_the_lowest_form_eV": {"r²SCAN": 0.6}}, {"hop": 3, "between_forms": ["A", "D"], "atoms_that_move_A": [["N", 1.44]], "N_at_the_top": {"height_A": 0.47, "neighbours_A": {"Al": [1.87, 1.88, 1.88]}, "next_atom_beyond_those_A": 2.57, "Voronoi_volume_A3": 10.9}, "top_over_its_two_ends_eV": {"r²SCAN": [0.64, 0.45]}, "top_over_the_lowest_form_eV": {"r²SCAN": 0.64}}, {"hop": 4, "between_forms": ["F", "F"], "atoms_that_move_A": [["N", 1.46]], "N_at_the_top": {"height_A": 0.75, "neighbours_A": {"Al": [1.91, 1.95, 1.99, 2.02, 2.27]}, "next_atom_beyond_those_A": 3.1, "Voronoi_volume_A3": 10.3}, "top_over_its_two_ends_eV": {"r²SCAN": [0.21, 0.21]}, "top_over_the_lowest_form_eV": {"r²SCAN": 0.76}}, {"hop": 5, "between_forms": ["C", "G"], "atoms_that_move_A": [["N", 1.4]], "N_at_the_top": {"height_A": 0.27, "neighbours_A": {"Al": [1.87, 1.9, 1.98, 2.01, 2.44]}, "next_atom_beyond_those_A": 2.99, "Voronoi_volume_A3": 10.1}, "top_over_its_two_ends_eV": {"r²SCAN": [0.73, 0.22]}, "top_over_the_lowest_form_eV": {"r²SCAN": 0.9}}, {"hop": 6, "between_forms": ["E", "G"], "atoms_that_move_A": [["N", 1.47]], "N_at_the_top": {"height_A": 0.76, "neighbours_A": {"Al": [1.89, 1.92, 1.96, 2.15, 2.31]}, "next_atom_beyond_those_A": 3.05, "Voronoi_volume_A3": 10.5}, "top_over_its_two_ends_eV": {"r²SCAN": [0.51, 0.33]}, "top_over_the_lowest_form_eV": {"r²SCAN": 1.02}}, {"hop": 7, "between_forms": ["D", "C"], "atoms_that_move_A": [["N", 1.97]], "N_at_the_top": {"height_A": 0.1, "neighbours_A": {"Al": [1.88, 1.9, 1.9]}, "next_atom_beyond_those_A": 2.35, "Voronoi_volume_A3": 11.1}, "top_over_its_two_ends_eV": {"r²SCAN": [0.86, 0.88]}, "top_over_the_lowest_form_eV": {"r²SCAN": 1.05}}], "lowest_route_along_[001]": {"hops_in_a_repeat": 5, "repeat_A": {"[001]": 4.0, "[1-30]": 0.0}, "highest_hop": 4, "migration_barrier_eV": {"r²SCAN": 0.76, "PBEsol": 0.67, "RPBE": 0.72}}, "lowest_route_along_[1-30]": {"hops_in_a_repeat": 6, "repeat_A": {"[001]": 0.0, "[1-30]": 6.32}, "highest_hop": 7, "migration_barrier_eV": {"r²SCAN": 1.05, "PBEsol": 0.88, "RPBE": 0.92}}}], "result": {"in the perfect crystal": {"carried_in_r²SCAN_by": "N as an interstitial", "activation_energy_eV": {"r²SCAN": 1.06, "PBEsol": 0.9, "RPBE": 0.91}}, "along [001]": {"carried_in_r²SCAN_by": "N as an interstitial", "activation_energy_eV": {"r²SCAN": 0.76, "PBEsol": 0.67, "RPBE": 0.72}}, "along [1-30]": {"carried_in_r²SCAN_by": "N as an interstitial", "activation_energy_eV": {"r²SCAN": 1.05, "PBEsol": 0.88, "RPBE": 0.92}}, "segregation_energy_eV_negative_if_bound": {"r²SCAN": -0.33, "PBEsol": -0.2, "RPBE": -0.19}, "easiest_top_over_the_lowest_state_in_the_perfect_crystal_eV": {"r²SCAN": 0.43, "PBEsol": 0.48, "RPBE": 0.53}, "easiest_direction_less_the_perfect_crystal_eV": {"r²SCAN": -0.3, "PBEsol": -0.23, "RPBE": -0.19}, "agreement": "The methods agree on the sign. In r²SCAN, PBEsol and RPBE the activation energy is lower along the boundary. They span 0.11 eV, or 37% of the largest.", "with_the_segregation_energy_counted": {"about": "That difference plus the segregation energy is the change in the activation energy of the flux of N, while it's dilute and in equilibrium with the perfect crystal. A strongly bound one soon fills its sites, and then gains less.", "easiest_direction_less_the_perfect_crystal_eV": {"r²SCAN": -0.63, "PBEsol": -0.43, "RPBE": -0.39}, "agreement": "The methods agree on the sign. In r²SCAN, PBEsol and RPBE that flux has a lower activation energy along the boundary. They span 0.24 eV, or 38% of the largest."}, "log10_rates": {"about": "The common logarithm of (kT/h) exp(−E/kT), per second, with that activation energy as E. The prefactor is assumed, and entropies and correlation are left out, so it may be off by a few powers of ten.", "at_100_C": {"easiest direction": {"r²SCAN": 2.6, "PBEsol": 3.8, "RPBE": 3.2, "spread": 1.2}, "perfect crystal": {"r²SCAN": -1.4, "PBEsol": 0.7, "RPBE": 0.6, "spread": 2.1}}, "at_400_C": {"easiest direction": {"r²SCAN": 7.5, "PBEsol": 8.1, "RPBE": 7.8, "spread": 0.6}, "perfect crystal": {"r²SCAN": 5.2, "PBEsol": 6.4, "RPBE": 6.3, "spread": 1.2}}}}, "structures": {"of": "N as an interstitial, at the boundary, relaxed in r²SCAN", "cell_A": [[7.9893, 6.3161, 0.0], [-7.9893, 6.3161, 0.0], [0.0, 0.0, 28.652]], "boundary_at_z_A": 14.33, "symbols": "Al Al Al Al Al Al Al Al Al Al Al Al Al Al Al Al Al Al Al Al Al Al Al Al Al Al Al Al Al Al Al Al Al Al Al Al Al Al Al Al Al Al Al Al Al Al Al Al Al Al Al Al Al Al Al Al Al Al Al Al Al Al Al Al Al Al Al Al Al Al Al Al Al Al Al Al Al Al Al Al Al Al Al Al Al Al Al Al Al Al Al Al Al Al Al Al Al Al Al Al Al Al Al Al Al Al Al Al Al Al Al Al Al Al Al Al Al Al Al Al Al Al Al Al Al Al Al Al Al Al Al Al Al Al Al Al Al Al Al Al Al Al Al Al Al Al Al Al Al Al Al Al Al Al Al Al Al Al Al Al Al Al Al Al Al Al Al Al Al Al Al Al Al Al Al Al N", "lowest_form_A": [[-1.0, 7.19, 0.0], [-3.0, 9.24, 0.0], [-3.0, 11.72, 1.29], [-1.0, 9.78, 1.79], [-1.0, 9.78, 26.86], [-3.0, 11.72, 27.37], [3.0, 0.87, 0.0], [1.0, 2.93, 0.0], [1.0, 5.41, 1.29], [3.0, 3.46, 1.79], [3.0, 3.46, 26.86], [1.0, 5.41, 27.37], [3.0, 7.19, 0.0], [1.0, 9.24, 0.0], [1.0, 11.72, 1.29], [3.0, 9.78, 1.79], [3.0, 9.78, 26.86], [1.0, 11.72, 27.37], [6.99, 7.19, 0.0], [4.99, 9.24, 0.0], [4.99, 11.72, 1.29], [6.99, 9.78, 1.79], [6.99, 9.78, 26.86], [4.99, 11.72, 27.37], [-2.99, 7.89, 2.38], [-1.0, 12.34, 3.03], [-2.99, 10.41, 3.72], [-0.99, 8.53, 4.29], [-2.99, 6.64, 4.94], [-0.99, 11.07, 5.57], [-2.99, 9.16, 6.2], [-0.98, 7.27, 6.83], [-2.99, 11.69, 7.47], [-0.98, 9.79, 8.09], [-2.98, 7.89, 8.73], [-0.97, 12.32, 9.34], [-2.97, 10.43, 9.98], [-0.97, 8.54, 10.57], [-2.98, 6.62, 11.29], [-0.92, 11.06, 11.91], [-2.92, 9.18, 12.49], [-0.98, 7.25, 13.04], [-2.97, 11.78, 14.41], [-0.9, 9.69, 14.33], [-1.0, 7.22, 15.63], [-2.98, 9.14, 16.2], [-1.0, 11.04, 16.71], [-2.99, 6.58, 17.4], [-0.99, 8.52, 18.07], [-2.98, 10.4, 18.67], [-0.99, 12.29, 19.29], [-2.99, 7.86, 19.93], [-0.99, 9.77, 20.56], [-2.99, 11.67, 21.18], [-1.0, 7.25, 21.83], [-3.0, 9.15, 22.45], [-1.0, 11.05, 23.09], [-2.99, 6.63, 23.71], [-1.0, 8.52, 24.36], [-2.99, 10.4, 24.94], [-1.0, 12.34, 25.62], [-2.99, 7.88, 26.28], [1.0, 1.57, 2.37], [3.0, 6.03, 3.03], [1.0, 4.1, 3.72], [3.0, 2.21, 4.29], [1.01, 0.33, 4.93], [3.0, 4.75, 5.57], [1.0, 2.85, 6.2], [3.01, 0.95, 6.83], [1.0, 5.38, 7.46], [3.01, 3.48, 8.08], [1.01, 1.58, 8.73], [3.0, 6.0, 9.35], [1.01, 4.11, 10.01], [3.02, 2.24, 10.58], [1.01, 0.31, 11.26], [2.99, 4.79, 11.92], [0.97, 2.85, 12.5], [2.98, 0.9, 13.03], [0.9, 5.45, 14.35], [2.85, 3.33, 14.42], [3.03, 0.9, 15.62], [0.96, 2.81, 16.21], [2.99, 4.71, 16.77], [1.01, 0.25, 17.39], [2.99, 2.18, 18.1], [0.99, 4.09, 18.66], [3.0, 5.97, 19.3], [1.0, 1.55, 19.93], [3.0, 3.45, 20.56], [1.0, 5.35, 21.18], [2.99, 0.93, 21.83], [1.0, 2.83, 22.45], [3.0, 4.74, 23.09], [1.0, 0.32, 23.72], [3.0, 2.2, 24.36], [1.0, 4.08, 24.94], [3.0, 6.02, 25.62], [1.0, 1.57, 26.28], [1.0, 7.89, 2.37], [3.0, 12.35, 3.03], [1.0, 10.42, 3.72], [3.0, 8.53, 4.29], [1.0, 6.64, 4.94], [3.0, 11.07, 5.56], [1.0, 9.16, 6.2], [3.0, 7.27, 6.82], [1.01, 11.69, 7.46], [3.01, 9.8, 8.08], [1.01, 7.9, 8.72], [3.01, 12.32, 9.36], [1.02, 10.43, 10.0], [3.01, 8.57, 10.55], [1.02, 6.61, 11.28], [3.01, 11.08, 11.93], [1.04, 9.17, 12.5], [3.02, 7.31, 13.0], [1.04, 11.77, 14.38], [3.01, 9.71, 14.33], [3.01, 7.17, 15.59], [1.02, 9.14, 16.15], [3.0, 11.04, 16.72], [1.01, 6.58, 17.37], [3.0, 8.51, 18.06], [1.0, 10.4, 18.65], [3.0, 12.28, 19.3], [1.01, 7.86, 19.92], [3.0, 9.77, 20.56], [1.0, 11.67, 21.18], [3.0, 7.25, 21.83], [1.0, 9.15, 22.45], [3.0, 11.05, 23.08], [1.0, 6.63, 23.72], [3.0, 8.52, 24.36], [1.0, 10.4, 24.94], [3.0, 12.34, 25.62], [0.99, 7.88, 26.28], [4.99, 7.89, 2.37], [6.99, 12.34, 3.04], [5.0, 10.42, 3.72], [7.0, 8.53, 4.29], [5.0, 6.64, 4.93], [7.0, 11.07, 5.57], [5.0, 9.17, 6.2], [7.0, 7.27, 6.82], [5.01, 11.69, 7.47], [7.0, 9.79, 8.1], [5.01, 7.9, 8.71], [7.01, 12.31, 9.36], [5.01, 10.44, 10.01], [7.0, 8.55, 10.59], [5.02, 6.65, 11.22], [7.0, 11.08, 11.96], [5.01, 9.21, 12.5], [6.96, 7.19, 13.04], [5.02, 11.74, 14.31], [6.99, 9.66, 14.33], [7.0, 7.2, 15.63], [4.99, 9.14, 16.14], [6.99, 11.04, 16.71], [5.0, 6.58, 17.38], [6.98, 8.51, 18.08], [5.0, 10.4, 18.65], [7.0, 12.28, 19.29], [4.99, 7.86, 19.92], [6.99, 9.77, 20.56], [5.0, 11.67, 21.18], [6.99, 7.25, 21.83], [4.99, 9.15, 22.45], [6.99, 11.05, 23.08], [5.0, 6.63, 23.72], [6.99, 8.52, 24.36], [5.0, 10.4, 24.94], [6.99, 12.34, 25.62], [5.0, 7.88, 26.28], [4.07, 4.22, 13.35]], "top_of_the_easiest_route_A": [[-1.0, 7.19, 0.0], [-3.0, 9.24, 0.0], [-3.0, 11.72, 1.29], [-1.0, 9.78, 1.79], [-1.0, 9.78, 26.86], [-3.0, 11.72, 27.37], [3.0, 0.87, 0.0], [1.0, 2.93, 0.0], [1.0, 5.41, 1.29], [3.0, 3.46, 1.79], [3.0, 3.46, 26.86], [1.0, 5.41, 27.37], [3.0, 7.19, 0.0], [1.0, 9.24, 0.0], [1.0, 11.72, 1.29], [3.0, 9.78, 1.79], [3.0, 9.78, 26.86], [1.0, 11.72, 27.37], [6.99, 7.19, 0.0], [4.99, 9.24, 0.0], [4.99, 11.72, 1.29], [6.99, 9.78, 1.79], [6.99, 9.78, 26.86], [4.99, 11.72, 27.37], [-3.0, 7.9, 2.38], [-1.0, 12.36, 3.03], [-3.0, 10.43, 3.72], [-1.0, 8.55, 4.29], [-3.0, 6.67, 4.94], [-1.0, 11.1, 5.56], [-2.99, 9.2, 6.21], [-1.0, 7.3, 6.83], [-2.99, 11.74, 7.47], [-0.99, 9.84, 8.09], [-2.99, 7.94, 8.73], [-0.99, 12.37, 9.36], [-2.98, 10.48, 9.99], [-1.0, 8.61, 10.58], [-2.99, 6.68, 11.26], [-0.99, 11.13, 11.93], [-3.02, 9.26, 12.51], [-1.02, 7.33, 13.01], [-3.1, 11.8, 14.04], [-1.05, 9.75, 14.35], [-0.88, 7.08, 15.58], [-2.93, 8.97, 16.18], [-1.01, 10.98, 16.76], [-2.96, 6.5, 17.37], [-0.97, 8.44, 18.06], [-2.96, 10.34, 18.66], [-0.97, 12.24, 19.31], [-2.97, 7.82, 19.92], [-0.98, 9.72, 20.57], [-2.98, 11.63, 21.19], [-0.99, 7.21, 21.83], [-2.98, 9.12, 22.45], [-0.99, 11.02, 23.09], [-2.99, 6.61, 23.72], [-1.0, 8.5, 24.37], [-2.99, 10.39, 24.94], [-1.0, 12.32, 25.62], [-2.99, 7.88, 26.28], [1.0, 1.58, 2.38], [3.0, 6.04, 3.03], [1.0, 4.12, 3.72], [3.0, 2.24, 4.29], [1.0, 0.35, 4.94], [3.0, 4.78, 5.57], [1.0, 2.88, 6.2], [3.0, 0.99, 6.83], [1.0, 5.42, 7.47], [3.0, 3.52, 8.09], [1.0, 1.62, 8.73], [3.0, 6.06, 9.36], [1.0, 4.16, 9.99], [3.0, 2.28, 10.58], [1.01, 0.36, 11.26], [3.0, 4.81, 11.84], [1.05, 2.95, 12.53], [3.0, 0.96, 13.02], [1.18, 5.5, 14.02], [3.03, 3.36, 14.38], [3.02, 0.8, 15.61], [0.99, 2.7, 16.16], [3.03, 4.61, 16.89], [1.0, 0.2, 17.36], [3.01, 2.11, 18.07], [1.01, 4.03, 18.66], [3.01, 5.94, 19.33], [1.01, 1.5, 19.92], [3.02, 3.41, 20.55], [1.01, 5.31, 21.19], [3.01, 0.89, 21.82], [1.01, 2.8, 22.45], [3.0, 4.7, 23.09], [1.01, 0.29, 23.72], [3.0, 2.19, 24.36], [1.01, 4.07, 24.94], [3.0, 6.01, 25.62], [1.0, 1.56, 26.28], [0.99, 7.9, 2.38], [3.0, 12.36, 3.03], [1.0, 10.43, 3.72], [2.99, 8.55, 4.29], [1.0, 6.67, 4.93], [3.0, 11.1, 5.56], [0.99, 9.2, 6.2], [3.0, 7.3, 6.82], [1.0, 11.73, 7.47], [3.0, 9.84, 8.08], [0.99, 7.94, 8.73], [3.0, 12.36, 9.36], [1.0, 10.49, 10.01], [3.0, 8.62, 10.56], [0.99, 6.69, 11.25], [3.0, 11.12, 11.93], [0.98, 9.27, 12.52], [2.99, 7.42, 12.94], [0.99, 11.78, 14.24], [3.0, 9.74, 14.33], [3.0, 7.09, 15.57], [1.0, 9.1, 16.11], [3.01, 10.97, 16.74], [1.02, 6.55, 17.45], [3.01, 8.45, 18.04], [1.01, 10.34, 18.64], [3.01, 12.23, 19.29], [1.03, 7.83, 19.94], [3.01, 9.73, 20.56], [1.02, 11.63, 21.19], [3.0, 7.22, 21.84], [1.01, 9.12, 22.46], [3.0, 11.02, 23.09], [1.0, 6.61, 23.72], [3.0, 8.5, 24.37], [1.0, 10.39, 24.94], [3.0, 12.32, 25.62], [1.0, 7.88, 26.28], [4.99, 7.9, 2.37], [6.99, 12.36, 3.03], [4.99, 10.43, 3.72], [6.99, 8.55, 4.29], [5.0, 6.67, 4.93], [6.99, 11.1, 5.57], [5.0, 9.2, 6.2], [7.0, 7.3, 6.83], [5.0, 11.73, 7.47], [6.99, 9.84, 8.09], [5.0, 7.94, 8.74], [6.99, 12.36, 9.36], [5.0, 10.48, 10.01], [7.0, 8.6, 10.58], [5.01, 6.68, 11.28], [7.0, 11.13, 11.93], [5.03, 9.27, 12.52], [7.03, 7.33, 13.02], [5.03, 11.78, 14.23], [7.06, 9.76, 14.35], [6.91, 7.09, 15.58], [5.0, 9.08, 16.1], [7.02, 10.97, 16.76], [5.03, 6.58, 17.49], [7.01, 8.45, 18.06], [5.01, 10.34, 18.64], [7.0, 12.24, 19.31], [5.0, 7.83, 19.95], [7.0, 9.72, 20.56], [5.01, 11.63, 21.18], [7.0, 7.21, 21.83], [5.0, 9.12, 22.46], [7.0, 11.02, 23.09], [5.0, 6.6, 23.72], [7.0, 8.5, 24.37], [5.0, 10.39, 24.94], [7.0, 12.32, 25.62], [5.0, 7.88, 26.29], [3.17, 5.18, 15.07]]}, "run_times": ["search for forms and paths on the learned potential PET-MAD, 32 runs (108 to 177 atoms): 2 to 4,550 s each on 8 vCPUs (AMD EPYC, AMD EPYC 9755, Intel Xeon).", "search for forms and paths on the learned potential PET-MAD (177 atoms): 12,353 s on 16 vCPUs (AMD EPYC).", "force constants on the learned potential PET-MAD, from which DFT's optimiser starts, 14 runs (176 to 177 atoms): 48 to 294 s each on 8 vCPUs (AMD EPYC, AMD EPYC 9755, Intel Xeon).", "r²SCAN relaxations of forms, paths and saddles in the DFT code, 22 runs (176 to 177 atoms): 19 to 202 s each on one H100.", "r²SCAN single point, with a search for lower electronic states, in the DFT code, 20 runs (108 to 177 atoms): 15 to 28 s each on one H100.", "PBEsol stresses of the perfect crystal, for its lattice, in the DFT code (1 atoms): 4 s on 16 vCPUs (AMD EPYC).", "PBEsol single point, with a search for lower electronic states, in the DFT code, 10 runs (108 to 177 atoms): 13 to 25 s each on one H100.", "RPBE stresses of the perfect crystal, for its lattice, in the DFT code (1 atoms): 4 s on 16 vCPUs (AMD EPYC).", "RPBE single point, with a search for lower electronic states, in the DFT code, 10 runs (108 to 177 atoms): 13 to 21 s each on one H100.", "r²SCAN relaxations of forms, paths and saddles in the DFT code, 15 runs (108 to 109 atoms): 35 to 2,022 s each on 8 vCPUs (AMD EPYC 9755).", "r²SCAN single point, with a search for lower electronic states, in the DFT code (108 atoms): 138 s on 8 vCPUs (AMD EPYC).", "PBEsol single point, with a search for lower electronic states, in the DFT code (108 atoms): 62 s on 8 vCPUs (AMD EPYC).", "RPBE single point, with a search for lower electronic states, in the DFT code (108 atoms): 65 s on 8 vCPUs (AMD EPYC)."]}